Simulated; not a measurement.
{"formula": "TlBiMnBr6", "space_group": "P-31c", "property": "relaxed structure and formation energy", "method": {"name": "r²SCAN+U+rVV10 (U = 1.7 eV on Mn)", "program": "dft", "known_error": "On oxides and halides with a U in our tests, it missed measured formation enthalpies by 0.03 eV per atom and volumes by 2% on average. Its competing phases and elements may have used any of our builds. Put on one zero, their energies agreed within 0.13 meV per atom in nine of ten, but about one magnetic run in fifty ended in another state."}, "notes": ["A learned potential took the relaxation's first steps, and DFT finished it. No distortion of lower symmetry was looked for, except any that an order of spins or orbitals brings, so the crystal may be unstable against one.", "The values with spin–orbit coupling rest on a further run, with no atom moved and the spins started along c. All the others leave it out. In our tests on four compounds of Pb, formation energies lay 0.12 eV per atom below measured enthalpies on average without the coupling, and 0.03 below with it.", "The hull is built from a list of measured and predicted phases of these elements, in the same method. Most of those were relaxed by a learned potential and then loosely by DFT, which in a few left the potential's cell as it was.", "The energies of the metals with a U, and of O₂, F₂ and Cl₂, each have a shift that is fitted to measured formation enthalpies.", "Our list of phases has no other structure of this formula, so none was compared.", "In our tests on five chlorides and bromides, the gap in r²SCAN with a U was up to 1.5 eV too narrow.", "With spin–orbit coupling a gap in r²SCAN+U+rVV10 is usually too narrow, so it needn't be nearer the real one than the gap without.", "r²SCAN+U+rVV10 can choose the wrong magnetic order, or give one to a crystal that really has none."], "caution": "Some of these results are doubtful; see the notes after them.", "structure": {"cell": {"a": 7.189, "c": 13.855}, "sites": [["Tl", "2b", 0, 0, 0], ["Bi", "2c", "1/3", "2/3", 0.25], ["Mn", "2d", "2/3", "1/3", 0.25], ["Br", "12i", 0.0178, 0.3805, 0.634]], "relaxed_in": "r²SCAN+U+rVV10 (U = 1.7 eV on Mn)", "before_relaxation": {"source": "a calculated one from the Alexandria database", "space_group": "P-31c", "cell": {"a": 7.261, "c": 14.573}, "sites": [["Tl", "2b", 0, 0, 0], ["Bi", "2c", "1/3", "2/3", 0.25], ["Mn", "2d", "2/3", "1/3", 0.25], ["Br", "12i", 0.0199, 0.3802, 0.6403]]}}, "values": {"formation_energy_eV_per_atom": -0.98, "energy_above_hull_meV_per_atom": 32, "band_gap_eV": 3.21, "gap_is_direct": false, "least_direct_gap_eV": 3.27, "density_g_per_cm3": 5.07, "volume_Å3_per_atom": 34.46, "magnetic_order": "antiferromagnetic", "kind_of_order_is_decided_in_this_method": false, "net_moment_μB_per_formula_unit": 0.0, "formation_energy_with_spin_orbit_eV_per_atom": -0.917, "band_gap_with_spin_orbit_eV": 2.21, "dimensions_of_bonding": 3, "is_polar": false, "nearest_neighbours_Å": {"Mn–Br": 2.7, "Bi–Br": 2.87, "Tl–Br": 3.26}, "neighbours": {"Tl": "6 Br at 3.26 Å [TlBr₆ octahedron]", "Bi": "6 Br at 2.87 Å [BiBr₆ octahedron, angles 81 to 97°]", "Mn": "6 Br at 2.70 Å [MnBr₆ octahedron, angles 87 to 97°]", "Br": "1 Mn at 2.70 Å, 1 Bi at 2.87 Å (Mn–Br–Bi 96°) and 1 Tl at 3.26 Å"}, "lowest_mixture_of_other_formulas": [{"formula": "Tl2BiBr5", "space_group": "Pnma", "share_of_atoms": 0.444, "formation_energy_eV_per_atom": -0.925, "structure_is_by_analogy": true}, {"formula": "MnBr2", "space_group": "P-3m1", "share_of_atoms": 0.333, "formation_energy_eV_per_atom": -1.259, "structure_is_from": "the Materials Project"}, {"formula": "BiBr3", "space_group": "C2/m", "share_of_atoms": 0.222, "formation_energy_eV_per_atom": -0.814, "structure_is_from": "the Materials Project"}], "energy_above_that_mixture_meV_per_atom": 32}, "notes_on_the_results": {"notes": ["Through its 6 Br, Tl shares corners with 6 Bi and 6 Mn. Through its 6 Br, Bi shares edges with 3 Mn, and corners with 6 Tl. Through its 6 Br, Mn shares edges with 3 Bi, and corners with 6 Tl.", "The formation energy is relative to hcp Tl, rhombohedral Bi, Mn's fitted energy and solid Br₂.", "The magnetic order is undecided, since the lowest states are too close to rank with confidence. The spins lie 7.2 Å or more apart and hardly couple, so they would be paramagnetic at all but the lowest temperatures.", "The gap depends on the order: in r²SCAN+U+rVV10 and on the same k-points, another state, with a net moment of 5.0 μB per formula unit, has a gap that is 0.17 eV narrower.", "Occupations of the d shells' natural orbitals, out of 1 for each spin, with U = 1.7 eV on Mn: Mn, majority 1.00 × 5 and minority 0.10 × 2, 0.02 × 3.", "The band gap is indirect, from a point near k = (0.33, 0.33, 0.33) to a point near k = (0.53, −0.25, 0.17). At their nearest, the two edges' k-points lie 0.26 Å⁻¹ apart. The least direct gap lies at Γ. Here k is in the reciprocal axes of the conventional cell."]}, "run_times": {"relaxation_and_ground_state": ["The learned potential PET-OMat, first guess at the structure, which DFT may not use (18 atoms): 9 s on 4 vCPUs (Intel Xeon).", "r²SCAN+U+rVV10 single point, 6 runs (spin-polarised): from 9 s (36 atoms, 16 k-points, light settings) to 18 s (36 atoms, 6 k-points, light settings) on 16 vCPUs, summing to 85 s.", "r²SCAN+U+rVV10 single point, 3 runs (18 atoms, spin-polarised, light settings): from 21 s to 27 s (both of those: 12 k-points) on 4 vCPUs (Intel Xeon), summing to 74 s.", "r²SCAN+U+rVV10 relaxation, 3 runs (18 atoms, spin-polarised): from 16 s (75 k-points, 2 steps) to 38 s (32 k-points, 7 steps) on 16 vCPUs (Intel Xeon), summing to 75 s.", "r²SCAN+U+rVV10 single point with band energies, 5 runs (18 atoms, spin-polarised): from 16 s (12 k-points, bands at 9 k-points) to 58 s (75 k-points, bands at 29 k-points) on 16 vCPUs (Intel Xeon), summing to 3.1 min.", "r²SCAN+U+rVV10+SOC single point with band energies, 2 runs (18 atoms, 12 k-points): 31 s (with a search for the band edges over many further k-points) and 34 s (bands at 9 k-points) on 16 vCPUs.", "Together these used 1.9 vCPU-hours."]}}